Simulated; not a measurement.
{"defect": "interstitial H", "place": "2.0 Å into the amorphous Si₃N₄ from interface 2, the N face, (000-1), of Al₀.₂₅Ga₀.₇₅N under Si₃N₄", "stack": "Si₃N₄ on the polar faces of Al₀.₂₅Ga₀.₇₅N", "series": ["interstitial H in a stack of Si₃N₄ on the polar faces of Al₀.₂₅Ga₀.₇₅N, by its depth at interface 2, the N face, (000-1), of Al₀.₂₅Ga₀.₇₅N under Si₃N₄"], "model": "The clean cell has 292 atoms and is 11.5 × 11.5 Å in the plane. It repeats 12 Å of Al₀.₂₅Ga₀.₇₅N and 11 Å of amorphous Si₃N₄, with no vacuum. In the plane the Al₀.₂₅Ga₀.₇₅N has r²SCAN's lattice constant of GaN (a = 3.184 Å). About a quarter of each plane's cations are Al, at random, but its band edges are an ordered alloy's. The film is one small network of about 3.0 g/cm³, which stands in for the glass. 10% of its atoms are H, which its band edges and permittivity leave out. Interface 1 has ten Ga–N and three Al–N bonds to the film. Interface 2 has seven N–Si bonds to the film, with three threefold N atoms left unbonded to it. Both faces' bonding was chosen by counting electrons, to fill every bond and to offset the crystal's polarisation. In r²SCAN the highest filled level, which lies mostly on N in the film, is 0.5 eV over the channel's valence edge. The cell has one twofold N atom, five fourfold N atoms and one fivefold Si atom. The cell has the bonds of a model of Si₃N₄ on the polar faces of GaN. That is one of 48 networks that were annealed by switching bonds under a model of springs, with 21 H atoms on chosen sorts of site. The learned potential PET-MAD relaxed the lowest, and r²SCAN chose among eight for a low energy, a clean gap, a small field in the channel and a usual density. The cell was aged until 47 anneals and pushes with PET-MAD proposed nothing that r²SCAN put 0.01 eV lower. r²SCAN then relaxed its atoms and its period. A real interface has many local structures, and this is only one.", "method": "Plane-wave PAW DFT in our DFT code, with waves that fade out about a cutoff of 510 eV and end at 561, the one k-point (¼, ¼, ¼) and 0.01 eV of Gaussian smearing. The meta-GGA r²SCAN and the screened hybrid HSE06 each relaxed all the atoms, at a fixed lattice. The learned potential PET-MAD, which knows no charge, relaxed 70 starts near this site and proposed 25 forms. Rough neutral single points, and then the relaxed states' orbitals, suggested which charges could be stable with the Fermi level between about 0.0 and 4.9 eV on HSE06's scale below. No charge past ±4 was tried, nor past ±2 in a cell that differs from the clean one only by an O atom or an added H. r²SCAN relaxed the likeliest forms, and some that were built by rule, with the charge +1, 0 or −1. In each charge that it held, it also relaxed any new form among the lowest two that another learned potential found from those forms and 32 or more distortions. That search had two rounds, whose starts and forms are counted together, repeats included. The second had more and other distortions, and handed up to twice as many forms to r²SCAN. HSE06 relaxed the lowest of them and further starts, with the charge +1, 0 or −1. Each charge's lowest state was then solved again, in every functional, with a free spin and a search for lower electronic states. A charge counts only if it stays at the defect. Its periodic images are removed by this study's own solution of Komsa and Pasquarello's model, with a Gaussian charge and a fitted dipole between layers of calculated permittivity, lined up at the far atoms. As a check, HSE06 relaxed each state again in a cell of twice the area, without that search. A layer's band edges are calculated apart, in the same functional on a k-mesh, and lined up by the potential at its inner atoms. They are the bulk material's, and lack a thin layer's confinement, though a monolayer's are those of the lone sheet. A crystal's have r²SCAN's shift from spin–orbit coupling, which nothing else has, and a glass's lie in the tails of its bands. No energy has vibrations or temperature.", "known_errors": "Against 10 measured levels of dangling bonds at Si and SiC under SiO₂, HSE06 was 0.58 eV off on average (28% of the gap). That failed our check, as it did no better between like cases than predicting no change. On Si its +1/0 levels were on average 0.31 eV too low (28%), and its 0/−1 levels 0.13 eV too high (12%). On SiC those of a C adatom over a second-layer C, which may not be the measured centre, were 2.01 eV too high (62%). On the hollow site, which was tried afterwards, its +1/0 level was 0.43 eV too low (13%), and its 0/−1 level 0.92 eV too high (28%). Against 46 measured levels of main-group defects in bulk crystals, placed in the middle of such stacks' channels, HSE06 gave a value for 43, and was 0.13 eV off on average (7% of the gap). That missed our marks, but beat predicting no change between like cases. Against 24 measured levels of transition metals placed likewise, HSE06 was 0.18 eV off on average (13% of the gap). That passed our check. Against 9 measured levels in insulators, which are less surely assigned, HSE06 gave a value for 7, and was 0.54 eV off on average (8% of the insulator's calculated gap), mostly too low. That missed our marks, but beat predicting no change between like cases. Against 36 measured valence offsets at insulators, HSE06 was 0.73 eV off on average (36% of their size), mostly too low. That missed our marks, but beat predicting no change between like cases. HSE06's isotropic hyperfine couplings were a median of 22% from 9 measured ones. That missed our marks, but beat predicting no change between like cases. This stack's HSE06 barrier for holes from Al₀.₂₅Ga₀.₇₅N into amorphous Si₃N₄, at its (0001) face, is 0.83 eV (19% of the latter layer's calculated gap) under one laboratory's measurement. This stack's HSE06 barrier for electrons from Al₀.₂₅Ga₀.₇₅N into amorphous Si₃N₄, at its (0001) face, is 0.70 eV (94%) over one laboratory's measurement. At the nitride's K centre (a dangling bond on Si with three N behind it), HSE06 had the neutral's spin on that Si, as measured, at 6 of 6 sites, and the measured negative U at 2 of 6 sites (with no value at 1). The mean of its two levels was 1.22 eV too low (27% of the gap). This is no independent check. A 4×4 k-mesh moved r²SCAN's formation energies of seven defects by up to 0.03 eV (about 1%) in a stack on Si that is 12 Å wide, and a Si vacancy's by 0.18 eV (about 5%) in one of 11 Å. The search for forms had one round unless the method says two, and it can miss a lower one, above all in a glass. After one round, a harder search put some charge over 0.1 eV lower in r²SCAN in 18 of 70 random defects, by 0.55 eV on average (19% of those formation energies) and up to 1.3. After two, a third round did so in 8 of 50 others, by 0.47 eV on average (23% of those formation energies) and up to 1.0. A state with fewer than two unpaired electrons had our DFT code's light search for lower electronic states, and its standard one lowered none of 180 such states. In 139 defects, VASP's r²SCAN levels on the same structures differed by 0.02 eV on average (0.8% of the first layer's HSE06 gap).", "notes": ["In HSE06 these atoms have left their sites in the clean stack, by up to 1.5 Å: in charge −1, N183. The energies and levels of such a charge include that rearrangement.", "In HSE06's charge +1, 0 and −1 one of the stack's own H atoms has left its bond (N14–H161), which makes another defect. Its energy and levels include that reaction.", "In HSE06's charge 0 and −1 the H is no atom or hydride, but still a proton on an anion, and each electron beyond charge +1 lies on the stack's own atoms beside it.", "A cell of twice the area moves HSE06's energy of charge −1 by -0.26 eV, so the values aren't converged to better than that.", "In HSE06 the valence band of amorphous Si₃N₄ reaches into the gap of Al₀.₂₅Ga₀.₇₅N, to 0.57 eV, so a level or a Fermi level under that lies in that band."], "conventions": "Edges, levels and orbitals count from each functional's own valence edge of Al₀.₂₅Ga₀.₇₅N, where that layer comes nearest to the defect. A formation energy has the Fermi level there, and exchanges atoms with H₂ molecules. Atoms keep their numbers in the clean stack. The near atoms' places count from the defect's centre, with z across the layers. Each is at its periodic image nearest that, so a bond may cross the cell's edge. An IAO charge is an atom's charge in our DFT code's intrinsic atomic orbitals. A distortion includes any shift of whole layers against each other, which so small a cell can exaggerate.", "band_edges_eV": {"HSE06": {"Al₀.₂₅Ga₀.₇₅N": {"valence": 0.0, "conduction": 3.72}, "amorphous Si₃N₄": {"valence": 0.57, "conduction": 5.02}}, "HISS": {"Al₀.₂₅Ga₀.₇₅N": {"valence": 0.0, "conduction": 4.6}, "amorphous Si₃N₄": {"valence": 0.52, "conduction": 5.8}}, "TASK": {"Al₀.₂₅Ga₀.₇₅N": {"valence": 0.0, "conduction": 3.68}, "amorphous Si₃N₄": {"valence": 0.66, "conduction": 5.17}}, "r²SCAN": {"Al₀.₂₅Ga₀.₇₅N": {"valence": 0.0, "conduction": 2.9}, "amorphous Si₃N₄": {"valence": 0.65, "conduction": 4.2}}, "G₀W₀ from HSE06, in the bulk crystal, on HSE06's scale, with no like correction to the defect's levels": {"known_error": "G₀W₀'s edges aren't shown to be better than the hybrids'. It has no vertex terms or vibrations, its gap of Si is 1.41 eV, or 26% over the 1.12 measured at room temperature, and a start from r²SCAN made seven crystals' gaps 6 to 15% narrower.", "Al₀.₂₅Ga₀.₇₅N": {"valence": -0.83, "conduction": 3.66}}}, "lowest held charges as the Fermi level rises through the gap of Al₀.₂₅Ga₀.₇₅N": {"HSE06": ["+1", "−1"], "HISS": ["+1", "−1"], "TASK": ["+1", "−1"], "r²SCAN": ["+1", "−1"]}, "charge_states": [{"charge": "+1", "in_HSE06": {"net_spin_moment_mu_B": 0, "atoms": [{"atom": "H293", "bonds_angstrom": {"N183": 1.028}, "iao_charge": 0.32}, {"atom": "N14", "bonds_angstrom": {"Al30": 1.911, "Si204": 1.918, "Ga19": 1.971, "Ga27": 1.992}, "bond_angles_degrees": [101.6, 105.0, 108.1, 109.9, 115.2, 115.6], "iao_charge": -0.92, "iao_charge_in_the_clean_stack": -0.86}, {"atom": "H161", "bonds_angstrom": {"N183": 1.038}, "iao_charge": 0.3, "iao_charge_in_the_clean_stack": 0.28}, {"atom": "N183", "bonds_angstrom": {"H293": 1.028, "H161": 1.038, "Si221": 1.855, "Si204": 2.158}, "bond_angles_degrees": [91.9, 102.1, 103.0, 103.4, 110.9, 138.7], "iao_charge": -0.83, "iao_charge_in_the_clean_stack": -1.0}, {"atom": "H184", "bonds_angstrom": {"N7": 1.02}, "iao_charge": 0.3, "iao_charge_in_the_clean_stack": 0.32}], "new_bonds_angstrom": {"N7–H184": 1.02, "N14–Si204": 1.92, "H161–N183": 1.04, "N183–H293": 1.03}, "broken_bonds_angstrom": {"N14–H161": 3.73, "N183–H184": 2.89}, "largest_move_of_a_host_atom_angstrom": {"within 5 Å": 3.36, "beyond": 0.15}, "included_correction_for_periodic_images_eV": 0.09, "near_atoms_angstrom": {"H293": [-0.14, 0.08, -0.07], "N183": [0.67, -0.51, 0.15], "H161": [0.96, -0.87, -0.78], "Si221": [2.13, 0.53, 0.63], "H184": [-1.19, 1.02, 1.74], "Si204": [-0.23, -2.39, 0.69], "N235": [-1.35, 1.64, -1.49], "N237": [-0.68, -2.55, -1.43], "N263": [-1.95, -2.23, 0.58], "N7": [-1.09, 0.97, 2.76], "N9": [2.13, 0.19, 2.45], "N282": [1.63, -1.57, -2.35], "N14": [-0.13, -2.08, 2.58], "N251": [3.23, 0.16, -0.76], "N244": [2.37, 2.27, 0.62], "Si223": [-1.89, 0.46, -2.73], "N268": [-2.79, -0.9, -1.9], "Ga19": [-1.51, -0.88, 3.31], "Al30": [1.59, -1.56, 3.23], "Ga27": [-0.61, -3.81, 3.42]}}, "change of HSE06's formation energy in a cell of twice the area, eV": 0.03, "higher_forms_without_the_electronic_search": {"HSE06": [{"eV_higher": 0.08, "net_spin_moment_mu_B": 0, "new_bonds_angstrom": {"N7–H293": 1.02}}], "r²SCAN": [{"eV_higher": 0.12, "net_spin_moment_mu_B": 0, "new_bonds_angstrom": {"N7–H293": 1.02}}, {"eV_higher": 0.44, "net_spin_moment_mu_B": 0, "new_bonds_angstrom": {"N7–H293": 1.02, "H184–N235": 1.03}, "broken_bonds_angstrom": {"N183–H184": 2.5}}, {"eV_higher": 0.52, "net_spin_moment_mu_B": 0, "new_bonds_angstrom": {"N235–H293": 1.02}}, {"eV_higher": 1.05, "net_spin_moment_mu_B": 0, "new_bonds_angstrom": {"N183–H293": 1.04}}, {"eV_higher": 1.25, "net_spin_moment_mu_B": 0, "new_bonds_angstrom": {"N14–Si204": 1.89, "H161–N183": 1.02, "N183–H293": 1.1, "Si223–N250": 2.21}, "broken_bonds_angstrom": {"N14–H161": 3.25, "N183–Si204": 3.27}}, {"eV_higher": 1.44, "net_spin_moment_mu_B": 0, "new_bonds_angstrom": {"N248–H293": 1.04}}]}}, {"charge": "0", "calculated": "with carriers in a trap beside the site", "in_HSE06": {"net_spin_moment_mu_B": 1, "atoms": [{"atom": "H293", "bonds_angstrom": {"N183": 1.027}, "iao_charge": 0.31}, {"atom": "Si221", "bonds_angstrom": {"N244": 1.813, "N183": 1.943, "N251": 1.953, "N9": 1.975}, "bond_angles_degrees": [92.4, 94.7, 95.7, 98.5, 122.9, 157.6], "iao_charge": 1.05, "iao_charge_in_the_clean_stack": 1.44}, {"atom": "N14", "bonds_angstrom": {"Si204": 1.896, "Al30": 1.915, "Ga19": 1.97, "Ga27": 1.975}, "bond_angles_degrees": [102.7, 105.7, 108.9, 109.1, 114.6, 115.0], "iao_charge": -0.93, "iao_charge_in_the_clean_stack": -0.86}, {"atom": "H161", "bonds_angstrom": {"N183": 1.038}, "iao_charge": 0.31, "iao_charge_in_the_clean_stack": 0.28}, {"atom": "N183", "bonds_angstrom": {"H293": 1.027, "H161": 1.038, "Si221": 1.943, "Si204": 2.032}, "bond_angles_degrees": [96.0, 100.7, 102.4, 103.7, 108.5, 139.3], "iao_charge": -0.81, "iao_charge_in_the_clean_stack": -1.0}, {"atom": "H184", "bonds_angstrom": {"N7": 1.02}, "iao_charge": 0.3, "iao_charge_in_the_clean_stack": 0.32}, {"atom": "Si204", "bonds_angstrom": {"N173": 1.685, "N263": 1.744, "N14": 1.896, "N183": 2.032}, "bond_angles_degrees": [95.9, 97.4, 102.2, 111.0, 113.1, 129.1], "iao_charge": 1.41, "iao_charge_in_the_clean_stack": 1.42}, {"atom": "N237", "bonds_angstrom": {"Si228": 1.721, "Si212": 1.723, "Si222": 1.845}, "bond_angles_degrees": [90.1, 92.5, 123.7], "iao_charge": -1.12, "iao_charge_in_the_clean_stack": -1.1}], "new_bonds_angstrom": {"N7–H184": 1.02, "N14–Si204": 1.9, "H161–N183": 1.04, "N183–H293": 1.03}, "broken_bonds_angstrom": {"N14–H161": 3.73, "N183–H184": 3.01, "Si204–N237": 2.28}, "largest_move_of_a_host_atom_angstrom": {"within 5 Å": 3.32, "beyond": 0.13}, "hirshfeld_spins": {"Si221": 0.43, "N9": 0.1, "N251": 0.09}, "hyperfine_couplings_MHz": [{"atom": "Si221", "isotope": "Si-29", "isotropic": -909.7, "principal_values": [-1000.5, -868.1, -860.5]}, {"atom": "N9", "isotope": "N-14", "isotropic": 68.7, "principal_values": [64.3, 64.7, 77.1]}, {"atom": "N251", "isotope": "N-14", "isotropic": 67.3, "principal_values": [63.7, 64.1, 74.0]}, {"atom": "N244", "isotope": "N-14", "isotropic": 16.0, "principal_values": [14.8, 14.9, 18.3]}], "localised_orbitals": [{"eV": 2.55, "spin": "up", "filling": 1.0, "share_on_the_near_atoms": 0.69, "largest_shares": {"Si221": 0.39, "N9": 0.12, "N251": 0.11}}], "included_correction_for_periodic_images_eV": -0.01, "near_atoms_angstrom": {"H293": [0.0, 0.0, 0.0], "N183": [0.77, -0.64, 0.22], "H161": [1.06, -0.97, -0.72], "H184": [-1.2, 1.02, 1.77], "Si221": [2.32, 0.4, 0.74], "Si204": [-0.18, -2.36, 0.76], "N235": [-1.32, 1.65, -1.49], "N263": [-1.91, -2.2, 0.59], "N237": [-0.67, -2.55, -1.46], "N7": [-1.13, 0.97, 2.79], "N282": [1.64, -1.56, -2.39], "N244": [2.36, 2.22, 0.65], "Si223": [-1.88, 0.47, -2.73], "N9": [2.01, 0.21, 2.68], "N14": [-0.14, -2.08, 2.63], "N251": [3.25, 0.22, -0.97], "N268": [-2.75, -0.89, -1.9], "Si228": [0.0, -1.93, -2.92], "Si222": [-2.47, -2.54, -1.07], "Ga19": [-1.53, -0.87, 3.33], "N173": [0.79, -3.73, 0.58], "Al30": [1.56, -1.53, 3.32], "Si212": [-0.81, -4.14, -2.11], "Ga27": [-0.63, -3.82, 3.44]}}, "change of HSE06's formation energy in a cell of twice the area, eV": 0.02, "higher_forms_without_the_electronic_search": {"r²SCAN": [{"eV_higher": 0.05, "net_spin_moment_mu_B": 1, "new_bonds_angstrom": {"N7–H184": 1.02, "N14–Si204": 1.96, "H161–N183": 1.04, "N183–H293": 1.03}, "broken_bonds_angstrom": {"N14–H161": 3.7, "N183–H184": 2.91, "Si189–N273": 3.25}}, {"eV_higher": 0.7, "net_spin_moment_mu_B": 1, "new_bonds_angstrom": {"N14–Si204": 1.97, "H161–N183": 1.08, "N183–H293": 1.05}, "broken_bonds_angstrom": {"N14–H161": 2.91, "N183–Si204": 3.11}}, {"eV_higher": 0.78, "net_spin_moment_mu_B": 1, "new_bonds_angstrom": {"N183–H293": 1.02}, "broken_bonds_angstrom": {"N183–Si204": 3.02}}, {"eV_higher": 2.08, "net_spin_moment_mu_B": 1, "new_bonds_angstrom": {"Si221–H293": 1.57}}]}}, {"charge": "−1", "in_HSE06": {"net_spin_moment_mu_B": 0, "atoms": [{"atom": "H293", "bonds_angstrom": {"N183": 1.005}, "iao_charge": 0.31}, {"atom": "N14", "bonds_angstrom": {"Al30": 1.852, "Ga19": 1.89, "Ga27": 1.898}, "bond_angles_degrees": [107.0, 113.1, 113.2], "iao_charge": -0.96, "iao_charge_in_the_clean_stack": -0.86}, {"atom": "H161", "bonds_angstrom": {"Si204": 1.471}, "iao_charge": -0.23, "iao_charge_in_the_clean_stack": 0.28}, {"atom": "N183", "bonds_angstrom": {"H293": 1.005, "Si221": 1.682, "Si189": 1.751}, "bond_angles_degrees": [110.6, 120.2, 128.4], "iao_charge": -1.02, "iao_charge_in_the_clean_stack": -1.0}, {"atom": "H184", "bonds_angstrom": {"N7": 1.022}, "iao_charge": 0.32, "iao_charge_in_the_clean_stack": 0.32}, {"atom": "Si204", "bonds_angstrom": {"H161": 1.471, "N173": 1.678, "N263": 1.743, "N237": 1.874}, "bond_angles_degrees": [83.0, 99.8, 101.3, 112.0, 118.0, 128.2], "iao_charge": 1.26, "iao_charge_in_the_clean_stack": 1.42}, {"atom": "Si189", "bonds_angstrom": {"N235": 1.669, "N183": 1.751, "N257": 1.771, "N248": 1.784}, "bond_angles_degrees": [98.5, 98.8, 106.3, 111.9, 111.9, 128.5], "iao_charge": 1.48, "iao_charge_in_the_clean_stack": 1.46}, {"atom": "N273", "bonds_angstrom": {"Si195": 1.635, "Si227": 1.654}, "bond_angles_degrees": [138.4], "iao_charge": -1.17, "iao_charge_in_the_clean_stack": -1.07}], "new_bonds_angstrom": {"N7–H184": 1.02, "H161–Si204": 1.47, "N183–Si189": 1.75, "N183–H293": 1.01}, "broken_bonds_angstrom": {"N14–H161": 2.56, "N183–H184": 2.67, "N183–Si204": 3.68, "Si189–N273": 3.35}, "largest_move_of_a_host_atom_angstrom": {"within 5 Å": 2.04, "beyond": 0.53}, "included_correction_for_periodic_images_eV": 0.12, "near_atoms_angstrom": {"H293": [0.15, 0.12, -0.42], "N183": [0.7, 0.94, -0.23], "H161": [0.56, -1.34, 0.4], "H184": [-1.08, 0.99, 1.76], "Si221": [2.19, 0.8, 0.53], "Si189": [0.02, 2.34, -1.04], "Si204": [-0.28, -2.55, 0.4], "N235": [-1.39, 1.63, -1.6], "N237": [-0.69, -2.65, -1.42], "N7": [-1.03, 0.96, 2.78], "N263": [-2.0, -2.34, 0.56], "N9": [2.14, 0.24, 2.37], "N282": [1.6, -1.6, -2.33], "N251": [3.3, 0.22, -0.75], "N248": [-0.27, 3.36, 0.39], "Si223": [-1.98, 0.45, -2.75], "N14": [-0.12, -2.09, 2.75], "N268": [-2.83, -0.97, -1.92], "N244": [2.61, 2.46, 0.7], "Ga19": [-1.47, -0.89, 3.32], "Al30": [1.59, -1.54, 3.2], "N173": [0.63, -3.94, 0.61], "Si195": [-2.75, 2.7, -1.27], "N257": [0.76, 3.38, -2.26], "Ga27": [-0.57, -3.8, 3.46], "N273": [-2.63, 4.25, -1.76], "Si227": [-3.63, 5.52, -2.11]}}, "change of HSE06's formation energy in a cell of twice the area, eV": -0.26, "higher_forms_without_the_electronic_search": {"r²SCAN": [{"eV_higher": 0.8, "net_spin_moment_mu_B": 0, "new_bonds_angstrom": {"N14–Si204": 1.98, "H161–Si204": 1.47, "N173–H174": 1.05, "N183–Si189": 1.76, "N235–H293": 1.03}, "broken_bonds_angstrom": {"N13–H174": 1.64, "N14–H161": 2.52, "N183–Si204": 3.62, "Si189–N273": 3.39}}, {"eV_higher": 1.29, "net_spin_moment_mu_B": 0, "new_bonds_angstrom": {"N14–Si204": 1.93, "H161–Si204": 1.46, "N173–H174": 1.06, "N183–H293": 1.01}, "broken_bonds_angstrom": {"N13–H174": 1.6, "N14–H161": 2.54, "N183–Si204": 3.24}}, {"eV_higher": 1.47, "net_spin_moment_mu_B": 0, "new_bonds_angstrom": {"N14–Si204": 1.94, "H161–Si204": 1.46, "N183–H293": 1.01}, "broken_bonds_angstrom": {"N14–H161": 2.53, "N183–Si204": 3.3, "Si204–N237": 2.3}}, {"eV_higher": 1.84, "net_spin_moment_mu_B": 0, "new_bonds_angstrom": {"Si221–H293": 1.45}, "broken_bonds_angstrom": {"N9–Si221": 3.24}}, {"eV_higher": 2.04, "net_spin_moment_mu_B": 0, "new_bonds_angstrom": {"Si167–H293": 1.49, "N179–Si189": 1.94, "Si221–N248": 1.91, "Si223–N250": 2.14}, "broken_bonds_angstrom": {"Si167–N248": 3.79, "Si189–N273": 3.56}}, {"eV_higher": 2.34, "net_spin_moment_mu_B": 0, "new_bonds_angstrom": {"Si221–H293": 1.47}}, {"eV_higher": 2.49, "net_spin_moment_mu_B": 0, "new_bonds_angstrom": {"N7–H184": 1.02, "N14–Si204": 1.88, "H161–N183": 1.03, "N183–H293": 1.03}, "broken_bonds_angstrom": {"N14–H161": 3.73, "N183–H184": 3.07, "Si204–N237": 2.35}}, {"eV_higher": 2.87, "net_spin_moment_mu_B": 0, "new_bonds_angstrom": {"Si189–H293": 1.49, "Si195–H293": 1.58}, "broken_bonds_angstrom": {"Si189–N273": 3.24, "Si195–N235": 3.43}}, {"eV_higher": 2.97, "net_spin_moment_mu_B": 0, "new_bonds_angstrom": {"N7–H293": 1.02}, "broken_bonds_angstrom": {"N9–Si221": 2.74}}, {"eV_higher": 3.69, "net_spin_moment_mu_B": 0, "new_bonds_angstrom": {"Si195–N249": 2.0, "Si195–H293": 1.46, "Si223–N250": 1.85}, "broken_bonds_angstrom": {"Si195–N273": 3.23, "Si222–N237": 2.34, "Si223–N268": 3.15}}, {"eV_higher": 3.76, "net_spin_moment_mu_B": 0, "new_bonds_angstrom": {"Si167–H293": 1.51, "Si223–N250": 2.15}}, {"eV_higher": 3.94, "net_spin_moment_mu_B": 0, "new_bonds_angstrom": {"Si188–H293": 1.46}, "broken_bonds_angstrom": {"Si188–N274": 3.31}}]}}], "agreement_of_the_functionals": {"formation_energies_of_one_sign": "3 of 3"}, "run_times": ["r²SCAN relaxation in our DFT code, 22 runs (292 to 293 atoms): 58 to 2,238 s each on 16 vCPUs (AMD EPYC, AMD EPYC 9755, Intel Xeon, Intel Xeon 6975P-C).", "search of the defect's forms with the learned potential PET-MAD, 2 runs (293 atoms): 491 to 752 s each on 16 vCPUs (AMD EPYC).", "r²SCAN single point with a search for lower states in our DFT code, 4 runs (292 to 293 atoms): 126 to 369 s each on 16 vCPUs (AMD EPYC).", "r²SCAN rough single points on the proposed forms in our DFT code, 7 runs (293 atoms): 42 to 253 s each on 16 vCPUs (AMD EPYC, Intel Xeon).", "relaxations with a learned potential, and not DFT, 6 runs (293 atoms): 9 to 18 s each on one shared H100.", "r²SCAN relaxation in our DFT code, 18 runs (292 to 293 atoms): 11 to 38 s each on one H100.", "r²SCAN single point with a search for lower states in our DFT code, 3 runs (293 atoms): 12 to 19 s each on one H100.", "HSE06 relaxation in our DFT code (292 atoms): 342 s on 16 vCPUs (AMD EPYC).", "HSE06 single point with a search for lower states in our DFT code (292 atoms): 37 s on one H200.", "HSE06 relaxation in our DFT code, 7 runs (293 to 585 atoms): 16 to 105 s each on one H100.", "HSE06 single point with a search for lower states in our DFT code, 4 runs (293 atoms): 36 to 50 s each on one H100.", "HISS single point with a search for lower states in our DFT code, 3 runs (293 atoms): 56 to 71 s each on one H100.", "HISS single point with a search for lower states in our DFT code (292 atoms): 59 s on one H200.", "TASK single point with a search for lower states in our DFT code, 3 runs (293 atoms): 13 to 22 s each on one H100.", "TASK single point with a search for lower states in our DFT code (292 atoms): 134 s on 16 vCPUs (AMD EPYC).", "HSE06 relaxation in our DFT code (584 atoms): 32 s on one H200."]}